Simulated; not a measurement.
{"series": "XPS lines: A vacancy of N, in a stack of monoclinic HfO₂(010) between TiN(001) electrodes with 7.5 more O per nm², by its depth", "what_changes": "its depth. The atom with the hole differs too, as each member says", "about": "These values are gathered from the members' own records, and the series may have further members that aren't given here. A pair of members is compared in the methods that have both. The methods disagree on it if two put it in opposite orders, each by more than any stated margin, and it's otherwise too close to tell if one is within that margin. Signs are counted likewise. A percentage is null where the mean size is within the margin. Agreement between methods doesn't show that they're right.", "quantities": [{"quantity": "the change that the defect makes in an atom's Ti 2p binding energy, in eV", "methods_and_checks": ["XPS binding energies by ΔSCF in VASP 6.6.1, with plane waves to 420 eV and PAW potentials, in the meta-GGA r²SCAN, the meta-GGA LAK and the GGA PBEsol, each self-consistent. A binding energy is the total energy with one core electron taken from one atom, less the ground state's, with the atoms held. The valence electrons relax about the hole. The hole is spherical and has no spin, and the other core electrons are frozen, so there are no multiplets, spin–orbit splittings, satellites or widths. The structures were relaxed beforehand in our DFT code's r²SCAN. The runs have the one k-point (¼, ¼, 0), 0.2 eV of Gaussian smearing and no spin. The electron goes to the Fermi level, so the cell stays neutral. The hole's periodic images are removed by this study's own model of a Gaussian charge between grounded plates, with the oxide's calculated optical permittivity. The metal's electrons screen the hole, partly on its own atom, whose gain is counted in the bands within about 1 eV of the Fermi level. Holes are made only in the metal and within about 5.5 Å of it, since in so small a cell a further one and its images can pull the oxide's conduction band down to the Fermi level. The defect has the lowest form that a search found near its site, from starts that were built by rule or proposed by learned potentials. It's named as it was built, and its bonds show what it became. Only a few of the added and near atoms have a hole. Most near ones were picked for a bond to an added atom or for the largest change of their potential in our DFT code, so they aren't typical. The Fermi level sets its charge. Its own images are removed by that model too, with the static permittivity and a charge that is fitted to the far atoms' levels. Each binding energy is calculated as a difference from the same line in a gas, and put on an absolute scale by the measured Ti 2p₃/₂ at 465.4 eV in TiCl₄ (as given in Kahk, Faraday Discuss., 236, 364, 2022). A shift uses no measured value. Against measurements, this study's HSE06 values (r²SCAN's at metals) were off on average by 0.32 eV (28.4%) in 55 shifts of atoms at interfaces or defects (with the right sign in 50 of the 51 of 0.3 eV or more), 0.33 eV (12.1%) in 16 shifts between layers (with the right sign in 16 of the 16 of 0.3 eV or more) and 0.42 eV (42% of a typical shift of 1 eV) in 38 lines counted from another element's or from a metal's Fermi level. Our marks are 25% with nine right signs in ten for each of the first two groups, and 0.5 eV for the third. By those, the first misses. Without GeO₂'s values, whose miss led us to change Ge's PAW file, the first group was 0.29 eV (26.6%) off, and the first misses. 49 more measured values have no calculated one. A measured peak's assignment to a bonding is itself often inferred, and some were measured on another shell, as Ga's and Ge's 3d. As a test of the frozen core, HSE06's shifts between gas molecules were set against all-electron ΔSCF in PySCF: Ti 2p was, in one shift, 0.29 eV (7%) too large. Each value is one atom's, in one small model, and atoms of one bonding differ by a few tenths of an eV in a glass. The core is frozen but for the hole."], "members": [{"member": "a vacancy of N (built at N52), 4.4 Å into the electrode from the electrode's outer plane at interface 1: Ti64, 2.2 Å from the defect's centre, with bonds to five N", "r²SCAN": -0.19, "LAK": -0.18, "PBEsol": -0.21}, {"member": "a vacancy of N (built at N106), in the electrode's outer plane at interface 1: Ti111, 2.6 Å from the defect's centre, with bonds to four N and two O", "note": "With the defect, O294 lies 2.7 Å from its own site in the clean stack; O122 lies 1.6 Å from its own site in the clean stack; O294 has moved onto the site of N106; 16 bonds beyond the defect's own atoms have formed or broken, so the changes include a rearrangement of the stack.", "r²SCAN": -0.58, "LAK": -0.59, "PBEsol": -0.54}], "agreement": {"margin": 0.1, "all methods": {"on_each_member's_sign": {"agree": 2, "disagree": 0}, "on_each_pair's_order": {"agree": 1, "disagree": 0}}, "LAK against r²SCAN": {"on_each_member's_sign": {"agree": 2, "disagree": 0}, "on_each_pair's_order": {"agree": 1, "disagree": 0}, "mean_difference": 0.0, "mean_absolute_difference_as_percent_of_the_mean_size": 2.6, "mean_absolute_difference_in_changes_between_members_as_percent_of_their_mean_size": 5.1}, "PBEsol against r²SCAN": {"on_each_member's_sign": {"agree": 2, "disagree": 0}, "on_each_pair's_order": {"agree": 1, "disagree": 0}, "mean_difference": 0.01, "mean_absolute_difference_as_percent_of_the_mean_size": 7.8, "mean_absolute_difference_in_changes_between_members_as_percent_of_their_mean_size": 15.4}}}]}